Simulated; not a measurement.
{"formula": "YHfNi", "space_group": "P4/nmm", "property": "optical response and colour of a metal", "method": {"name": "r²SCAN", "program": "dft", "known_error": "In our tests on 21 metals, its reflectance near 633 nm missed the measured one by 4 percentage points in the median, but by 19 to 28 in copper, TiN and AuAl₂, and in an earlier test by 38 in VN."}, "notes": ["The spectrum is that of independent particles, without local fields or spin–orbit coupling. The free electrons' damping isn't calculated, but taken as 0.1 eV. The transitions between bands are smeared by 0.1 eV, and their lifetimes, which would smooth peaks and dips, are left out.", "A reflectance is a flat surface's at normal incidence, and the colour is that of its mirror reflection in daylight. They and ε are means over polarisations. The film is free-standing and has that mean ε, and the sunlight is AM1.5G. The sphere is far smaller than the wavelength, and a value for a range is a mean over photon energy. The dip is the lowest clear local minimum from 390 to 750 nm, and its place is only rough.", "The lowest plasmon is taken as the first energy at which ε₁ rises through zero with an ε₂ under 2, or under 5 if that zero is sharp. The strongest peak of energy loss can lie far higher. Over 8 eV ε₁ often grazes zero, so the plasmon can be many eV wide, and another zero could have counted. Its energy hasn't been tested against measurement."], "values": {"unscreened_plasma_energy_of_free_electrons_eV": 3.26, "least_unscreened_plasma_energy_over_polarisations_eV": 2.99, "polarisation_of_plasmon_and_onset": "across c", "lowest_plasmon_eV": 13.44, "interband_onset_eV": null, "reflectance_percent": {"450 nm": 46, "550 nm": 46, "633 nm": 50, "650 nm": 50}, "permittivity_at_633_nm": {"ε1": 3.4, "ε2": 18}, "dip_in_reflectance": {"wavelength_nm": 520, "reflectance_percent": 44}, "interband_ε2": {"0.5 eV": 36, "0.75 eV": 17, "1 eV": 16, "1.25 eV": 20, "1.5 eV": 21, "2 eV": 18, "3 eV": 15, "5 eV": 7.1}, "colour_CIELAB": {"L*": 74, "a*": 4, "b*": 0, "C*": 4}, "sunlight_absorbed_by_an_opaque_piece_percent": 50, "daylight_through_a_10_nm_film_percent": 28, "width_of_hyperbolic_range_eV": 0.0, "absorption_of_a_small_sphere_in_water_um2_per_um3": {"400 to 700 nm": 14, "700 to 1350 nm": 5.4}, "mean_interband_ε2_from_800_to_2500_nm": 20}, "structure": {"origin_choice": 2, "cell": {"a": 4.495, "c": 6.38}, "sites": [["Y", "2c", 0.25, 0.25, 0.3826], ["Hf", "2a", 0.75, 0.25, 0], ["Ni", "2c", 0.25, 0.25, 0.8046]], "relaxed_in": "r²SCAN", "starting_structure": "a calculated one from the Alexandria database"}, "ground_state": {"method": "r²SCAN", "program": "dft", "energy_above_hull_meV_per_atom": 18, "magnetic_order": "none"}, "notes_on_the_results": {"notes": ["The free electrons' plasma energy is 3.26 eV (3.4 across c and 3.0 along c). The plasmon is given for light polarised across c, where the crystal conducts best. That polarisation's ε₁ first rises through zero at 0.87 eV, but with an ε₂ of 16 that is too damped to count as a plasmon. The lowest zero that is sharp, or has little loss, is the plasmon at 13.44 eV.", "Up to 8 eV, the mean ε₂ of the transitions between bands has a local peak of 22 at 1.4 eV. For light polarised across c, the ε₂ of the transitions between bands is already over 1 at 0.3 eV, the lowest energy that is looked at, so no onset is given. A clear window, in which it stays under 1 just above the plasmon, is looked for only where the plasmon lies under 5 eV.", "The absorption of a small sphere of it in water has no strong, clear peak between 0.5 and 5 eV, but rises to 75 μm² per μm³ by 5 eV. The sphere's plasmon needs ε₁ near −3.5 and a small ε₂.", "From 2.20 eV to 2.79 eV, ε₁ is negative for one polarisation and positive for another, and that is the widest of several such stretches. But to count as hyperbolic it has to be larger in size than ε₂ in both, and no such range is 0.05 eV wide. Within that stretch it comes nearest at 2.64 eV, where ε is 5.6 + 17i across c and −2.4 + 14i along c."]}, "run_times": {"this_property": ["r²SCAN single point with independent-particle optics (6 atoms, 490 k-points, 68 empty bands, k·p interpolation between the k-points): 8.6 min on 4 vCPUs (AMD EPYC)."]}}